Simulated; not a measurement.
{"formula": "LiFeP3O9", "space_group": "P2_12_12_1", "property": "electric field gradients and quadrupole couplings", "method": {"name": "r²SCAN+U (U = 2.5 eV on Fe)", "program": "dft", "known_error": "In our tests on 74 crystals, none a known magnet or with a U, 83 quadrupole couplings lay typically 10% from the measured ones, but small ones can be far off, and in four salts with nearly degenerate d orbitals Fe's Mössbauer splittings were mostly 1.6 to 3 times too large."}, "notes": ["The gradients are for atoms at rest. Vzz is the tensor's principal value of largest size. A coupling is the size of eQVzz/h, for the isotope's tabulated quadrupole moment Q (Stone, IAEA, INDC(NDS)-0833, 2021). A site's number counts its element's sites in the structure's order.", "The gradients are those of the magnetic state, whose order, uneven filling of the orbitals or slight distortion can give a site a gradient or an asymmetry that the structure's symmetry forbids. Where it makes a site's atoms differ, the largest is given. An NQR line leaves out the hyperfine field of that order, which would split it.", "The remaining notes are on the crystal's structure and ground state.", "In our tests on oxides, the gap in r²SCAN with a U missed measured ones by 0.5 eV on average, and was about as often too wide as too narrow.", "r²SCAN+U can choose the wrong magnetic order, or give one to a crystal that really has none."], "caution": "Some of these results are doubtful; see the notes after them.", "values": {"sites": {"Li": {"Vzz_1e21_V_per_m2": 0.111, "asymmetry": 0.9, "Vzz_axis": "at 88° to its shortest bond (to O)", "isotope": "7Li", "quadrupole_coupling_size_MHz": 0.107, "highest_NQR_line_MHz": 0.06}, "Fe": {"Vzz_1e21_V_per_m2": 18.0, "asymmetry": 0.06}, "P1": {"Vzz_1e21_V_per_m2": -6.62, "asymmetry": 0.55}, "P2": {"Vzz_1e21_V_per_m2": -6.55, "asymmetry": 0.76}, "P3": {"Vzz_1e21_V_per_m2": -7.1, "asymmetry": 0.62}, "O1": {"Vzz_1e21_V_per_m2": 13.9, "asymmetry": 0.32, "isotope": "17O", "quadrupole_coupling_size_MHz": 8.62, "highest_NQR_line_MHz": 2.54}, "O2": {"Vzz_1e21_V_per_m2": 8.84, "asymmetry": 0.29, "isotope": "17O", "quadrupole_coupling_size_MHz": 5.47, "highest_NQR_line_MHz": 1.62}, "O3": {"Vzz_1e21_V_per_m2": 8.91, "asymmetry": 0.2, "isotope": "17O", "quadrupole_coupling_size_MHz": 5.52, "highest_NQR_line_MHz": 1.64}, "O4": {"Vzz_1e21_V_per_m2": 8.67, "asymmetry": 0.39, "isotope": "17O", "quadrupole_coupling_size_MHz": 5.37, "highest_NQR_line_MHz": 1.56}, "O5": {"Vzz_1e21_V_per_m2": 9.13, "asymmetry": 0.13, "isotope": "17O", "quadrupole_coupling_size_MHz": 5.65, "highest_NQR_line_MHz": 1.69}, "O6": {"Vzz_1e21_V_per_m2": 13.9, "asymmetry": 0.36, "isotope": "17O", "quadrupole_coupling_size_MHz": 8.61, "highest_NQR_line_MHz": 2.52}, "O7": {"Vzz_1e21_V_per_m2": 9.43, "asymmetry": 0.22, "isotope": "17O", "quadrupole_coupling_size_MHz": 5.84, "highest_NQR_line_MHz": 1.73}, "O8": {"Vzz_1e21_V_per_m2": 9.22, "asymmetry": 0.14, "isotope": "17O", "quadrupole_coupling_size_MHz": 5.71, "highest_NQR_line_MHz": 1.7}, "O9": {"Vzz_1e21_V_per_m2": 13.4, "asymmetry": 0.5, "isotope": "17O", "quadrupole_coupling_size_MHz": 8.28, "highest_NQR_line_MHz": 2.38}}}, "structure": {"cell": {"a": 8.352, "b": 8.65, "c": 8.751}, "sites": [["Li", "4a", 0.1542, 0.1239, 0.1151], ["Fe", "4a", 0.1266, 0.8562, 0.3404], ["P", "4a", 0.0308, 0.3214, 0.8165], ["P", "4a", 0.1856, 0.4773, 0.3126], ["P", "4a", 0.2009, 0.8086, 0.9373], ["O", "4a", 0.0378, 0.7725, 0.8459], ["O", "4a", 0.088, 0.6086, 0.3706], ["O", "4a", 0.102, 0.8749, 0.5835], ["O", "4a", 0.1194, 0.3836, 0.1829], ["O", "4a", 0.1352, 0.1946, 0.8769], ["O", "4a", 0.1409, 0.4638, 0.7641], ["O", "4a", 0.1589, 0.8641, 0.0927], ["O", "4a", 0.1912, 0.0952, 0.3403], ["O", "4a", 0.2276, 0.3631, 0.4513]], "relaxed_in": "r²SCAN+U (U = 2.5 eV on Fe)", "starting_structure": "a calculated one from the Materials Project"}, "ground_state": {"method": "r²SCAN+U", "program": "dft", "energy_above_hull_meV_per_atom": 0, "magnetic_order": "ferromagnetic", "kind_of_order_is_decided_in_this_method": false}, "notes_on_the_results": {"notes": ["Where the asymmetry is near 1, Vzz's sign and axis say little.", "The remaining notes are on the crystal's structure and ground state.", "The magnetic order is undecided, since the lowest states are too close to rank with confidence.", "The gap depends on the order: in r²SCAN+U and on the same k-points, another state, with opposed spins and no net moment, has a gap that is 0.07 eV wider.", "The electrons with a U may settle in several states, and this is the lowest that a search found in this cell."]}, "run_times": {"this_property": ["r²SCAN+U single point with electric field gradients (56 atoms, 54 k-points, spin-polarised): 1.9 min on 16 vCPUs (AMD EPYC)."]}}